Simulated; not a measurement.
{"formula": "Cs2YScTe4", "space_group": "P2/m", "property": "Bader charges", "method": {"name": "r²SCAN+rVV10, with Bader's analysis of the density", "program": "our DFT code", "known_error": "In our tests on over 100 crystals, our DFT code's and VASP's mean charges of an element differed by 0.01 e in the median, and by about 0.3 e at most, in perchlorates, where our DFT code's match a calculation with all the electrons."}, "notes": ["A Bader charge is not an oxidation state: in a salt it's usually smaller, and in an alloy it also counts how the atoms share the space.", "Our own script averages the atoms' charges, and gives any maximum of the density on a bond between two like atoms of a non-metal or metalloid to those atoms.", "The values leave out spin–orbit coupling.", "The remaining notes are on the crystal's structure and ground state.", "The gap in r²SCAN+rVV10 is typically 20 to 30% too narrow, by our tests.", "With spin–orbit coupling a gap in r²SCAN+rVV10 is usually too narrow, so it needn't be nearer the real one than the gap without."], "values": {"mean_charges_e": {"Cs": 0.75, "Y": 1.87, "Sc": 1.73, "Te": -1.28}, "mean_basin_volumes_Å3": {"Cs": 39.1, "Y": 16.5, "Sc": 12.4, "Te": 47.6}}, "structure": {"cell": {"a": 7.647, "b": 4.41, "c": 9.184, "beta": 106.07}, "sites": [["Cs", "1a", 0, 0, 0], ["Cs", "1e", 0.5, 0.5, 0], ["Y", "1f", 0, 0.5, 0.5], ["Sc", "1g", 0.5, 0, 0.5], ["Te", "2m", 0.24, 0, 0.6891], ["Te", "2n", 0.2819, 0.5, 0.3158]], "relaxed_in": "r²SCAN+rVV10", "starting_structure": "a calculated one from the Alexandria database"}, "ground_state": {"method": "r²SCAN+rVV10", "program": "our DFT code", "energy_above_hull_meV_per_atom": 9, "magnetic_order": "none"}, "run_times": {"this_property": ["Our DFT code, r²SCAN+rVV10 single point with Bader charges (8 atoms, 140 k-points): 33 s on 4 vCPUs (Intel Xeon)."]}}